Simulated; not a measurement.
{"formula": "NiTi2O2(PO4)2", "space_group": "P2_1/c", "property": "Bader charges", "method": {"name": "r²SCAN+U (U = 2.4 eV on Ni and 1.4 eV on Ti), with Bader's analysis of the density", "program": "our DFT code", "known_error": "In our tests on over 100 crystals, our DFT code's and VASP's mean charges of an element differed by 0.01 e in the median, and by about 0.3 e at most, in perchlorates, where our DFT code's match a calculation with all the electrons."}, "notes": ["Sites are numbered by element in the order of the structure's list, and are given only where an element's atoms differ by 0.05 e or more.", "A Bader charge is not an oxidation state: in a salt it's usually smaller, and in an alloy it also counts how the atoms share the space.", "Our own script averages the atoms' charges, and gives any maximum of the density on a bond between two like atoms of a non-metal or metalloid to those atoms.", "The remaining notes are on the crystal's structure and ground state.", "In our tests on oxides of divalent Mn or Ni, the gap in r²SCAN with a U was mostly too narrow, by up to 1.8 eV.", "r²SCAN+U can choose the wrong magnetic order, or give one to a crystal that really has none."], "caution": "The crystal's structure or ground state is in some doubt; see the notes after the results.", "values": {"mean_charges_e": {"Ni": 1.41, "Ti": 2.42, "P": 3.91, "O": -1.41}, "charges_of_unlike_sites_e": {"O1": -1.5, "O2": -1.5, "O3": -1.12, "O4": -1.46, "O5": -1.46}, "mean_basin_volumes_Å3": {"Ni": 9.0, "Ti": 7.0, "P": 2.7, "O": 14.4}}, "structure": {"cell": {"a": 7.355, "b": 7.354, "c": 7.298, "beta": 119.21}, "sites": [["Ni", "2a", 0, 0, 0], ["Ti", "4e", 0.2642, 0.2229, 0.7899], ["P", "4e", 0.2461, 0.6253, 0.9947], ["O", "4e", 0.0589, 0.7456, 0.4078], ["O", "4e", 0.2199, 0.0013, 0.3147], ["O", "4e", 0.2284, 0.1606, 0.0014], ["O", "4e", 0.2565, 0.5111, 0.175], ["O", "4e", 0.4434, 0.7391, 0.0739]], "relaxed_in": "r²SCAN+U (U = 2.4 eV on Ni and 1.4 eV on Ti)", "starting_structure": "a calculated one from the Materials Project"}, "ground_state": {"method": "r²SCAN+U", "program": "our DFT code", "energy_above_hull_meV_per_atom": 0, "magnetic_order": "ferromagnetic", "kind_of_order_is_decided_in_this_method": false}, "notes_on_the_results": {"notes": ["The remaining notes are on the crystal's structure and ground state.", "The magnetic order is undecided, since the lowest states are too close to rank with confidence."]}, "run_times": {"this_property": ["Our DFT code, r²SCAN+U single point with Bader charges (30 atoms, 128 k-points, spin-polarised): 41 s on 16 vCPUs (AMD EPYC)."]}}